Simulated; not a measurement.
{"formula": "BiB3O6", "space_group": "Pca2_1", "property": "Seebeck coefficient against doping and temperature", "of": {"carriers": "electrons"}, "method": {"name": "Boltzmann equation at a constant relaxation time, on r²SCAN's bands with spin–orbit coupling", "program": "The DFT code and BoltzTraP2 26.3.1", "known_error": "In our only tests with gaps over 1 eV in r²SCAN, on three oxides and TiCoSb, whose gaps reach 2.2 eV, it fell short of all 14 measured coefficients, typically by a third. Our checks add no k-points between the lines that a note describes, so a value can occasionally be off by several times what they show, above all where many bands cross near an edge, as in a supercell."}, "notes": ["Each mass is that of one parabolic band with as many electrons and the same conductivity or Seebeck coefficient.", "While one sign of carrier conducts, the coefficient depends on how the relaxation time changes with energy, and not on its length. The second set of values has scattering in proportion to the density of states, which in doped crystals missed measurements by more, nearly always falling short, and sometimes had the wrong sign.", "The highest power factor is sought among the dopings of 10¹⁷ to 10²¹ per cm³ that give the coefficient the carriers' own sign, and leave the Fermi level within 0.5 eV of the gap.", "Doping only moves the Fermi level in the static crystal's bands, which is crude at 10²¹ per cm³. Phonon drag and polarons are left out, and whether the crystal can be so doped or so heated isn't calculated.", "The remaining notes are on the crystal's structure and ground state.", "With spin–orbit coupling a gap in r²SCAN is usually too narrow, so it needn't be nearer the real one than the gap without."], "caution": "Some of these results are doubtful; see the notes after them.", "structure": {"cell": {"a": 18.464, "b": 4.461, "c": 4.288}, "sites": [["Bi", "4a", 0.1622, 0.1548, 0], ["B", "4a", 0.0016, 0.8245, 0.0808], ["B", "4a", 0.0723, 0.6717, 0.5529], ["B", "4a", 0.2128, 0.634, 0.5298], ["O", "4a", 0.0181, 0.8722, 0.7263], ["O", "4a", 0.0602, 0.3617, 0.628], ["O", "4a", 0.0679, 0.7365, 0.2231], ["O", "4a", 0.1458, 0.7572, 0.6621], ["O", "4a", 0.2116, 0.3093, 0.5374], ["O", "4a", 0.2244, 0.7466, 0.2114]], "relaxed_in": "r²SCAN", "starting_structure": "a calculated one from the Materials Project"}, "values": {"net_doping_per_cm3": [1e+18, 1e+19, 1e+20, 1e+21], "seebeck_coefficient_microvolt_per_K": {"300 K": [-608, -409, -212, -54], "600 K": [-680, -482, -285, -109], "900 K": [-728, -529, -332, -147]}, "seebeck_coefficient_with_scattering_by_density_of_states_microvolt_per_K": {"300 K": [-589, -390, -192, -11], "600 K": [-646, -447, -249, -65], "900 K": [-688, -490, -292, -106]}, "seebeck_coefficient_by_axis_microvolt_per_K": {"a": {"300 K": [null, null, null, null], "600 K": [null, null, null, null], "900 K": [null, null, null, null]}, "b": {"300 K": [-593, -394, -196, -33], "600 K": [-653, -454, -256, -73], "900 K": [-700, -502, -305, -124]}, "c": {"300 K": [-613, -415, -218, -58], "600 K": [-688, -489, -293, -116], "900 K": [-734, -536, -338, -151]}}, "conductivity_over_relaxation_time_1e18_per_ohm_m_s": {"300 K": [0.013, 0.13, 1.3, 8.9], "600 K": [0.01, 0.1, 0.99, 7.7], "900 K": [0.0082, 0.082, 0.81, 6.8]}, "conductivity_over_relaxation_time_by_axis_1e18_per_ohm_m_s": {"a": {"300 K": [null, null, null, null], "600 K": [null, null, null, null], "900 K": [null, null, null, null]}, "b": {"300 K": [0.011, 0.11, 1.1, 5.5], "600 K": [0.0074, 0.074, 0.7, 4.4], "900 K": [0.0052, 0.052, 0.5, 3.6]}, "c": {"300 K": [0.028, 0.28, 2.7, 21], "600 K": [0.023, 0.23, 2.3, 18], "900 K": [0.019, 0.19, 1.9, 16]}}, "fermi_level_above_the_conduction_band_bottom_eV": {"300 K": [-0.13, -0.07, -0.01, 0.12], "600 K": [-0.31, -0.19, -0.07, 0.1], "900 K": [-0.51, -0.33, -0.15, 0.07]}, "conductivity_mass_in_electron_masses": {"300 K": [2.2, 2.2, 2.2, 3.2], "600 K": [2.8, 2.8, 2.8, 3.6], "900 K": [3.4, 3.4, 3.5, 4.2]}, "seebeck_mass_in_electron_masses": {"300 K": [2.4, 2.4, 2.3, 1.8], "600 K": [2.1, 2.1, 2.1, 2.0], "900 K": [2.0, 2.0, 2.0, 2.0]}, "highest_power_factor_over_relaxation_time_1e10_W_per_m_K2_s": {"300 K": 5.9, "600 K": 11, "900 K": 15}, "doping_at_that_power_factor_per_cm3": {"300 K": 2e+20, "600 K": 4e+20, "900 K": 7e+20}, "seebeck_coefficient_at_that_power_factor_microvolt_per_K": {"300 K": -174, "600 K": -172, "900 K": -175}, "gap_of_these_bands_eV": 3.46}, "ground_state": {"method": "r²SCAN", "program": "dft", "energy_above_hull_meV_per_atom": 0, "magnetic_order": "none"}, "notes_on_the_results": {"notes": ["The bands have a gap of 3.46 eV, against a gap of 4.51 eV without spin–orbit coupling.", "The sums count the calculated bands' states within 1.2 eV of the band edges, with BoltzTraP2's limit on the Fermi function's argument (fd._FD_XMAX) set to 60. For the second set, our script finds the mean squared velocity at each energy in bins of 0.005 meV, on up to eight randomly shifted k-meshes.", "BoltzTraP2 interpolated the bands from 1,125 k-points that symmetry leaves distinct, and misses further points near the edges by about 2 meV. The crystal's lattice planes lie up to 18.5 Å apart, so each k-point near a band edge was put on a line of 16 across the zone, at right angles to those planes. As a check, the sums were repeated with lines of half as many, and with a Fourier series that is smoother from one line to the next, each time with other random shifts. That changes the given tables of Seebeck coefficients and conductivities by 1% or less, with a coefficient's size taken as at least 86 μV/K and at most 500. Any that it changes by over 5%, or doesn't give, is null, as is an axis's coefficient wherever its conductivity is. So is any mass or power factor that rests on one, or itself changes by over 10%, or whose best doping isn't settled.", "The values without an axis are for grains of all orientations side by side. It can conduct under 5% as well along a as it does at best, so the coefficient there is of little use.", "The remaining notes are on the crystal's structure and ground state.", "Without spin–orbit coupling, a wide gap in r²SCAN of an oxide of Bi is typically within about 10% of the measured edge of absorption."]}, "run_times": {"this_property": ["r²SCAN+SOC single point with band energies, 3 runs (40 atoms, 30 k-points): from 58 s (bands at 36 k-points) to 2.8 min (bands at 136 k-points) on 16 vCPUs (AMD EPYC), summing to 5.7 min.", "r²SCAN+SOC single point with band energies, 6 runs (40 atoms, 30 k-points): from 3.8 min to 9.3 min (both of those: bands at 155 k-points) on 16 vCPUs (Intel Xeon), summing to 38 min.", "BoltzTraP2, band interpolation and Boltzmann transport, 3 runs (40 atoms, 40 bands): from 33 s (625 irreducible k-points) to 90 s (1,125 irreducible k-points) on 4 vCPUs (AMD EPYC), summing to 3.4 min.", "Together these used 12 vCPU-hours."]}}